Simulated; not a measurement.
{"formula": "NbBO4", "space_group": "I4_1/amd", "property": "dielectric response", "method": {"name": "r²SCAN perturbation theory, at 0 K", "program": "dft", "known_error": "In our tests against measurements, in r²SCAN, electronic permittivities over 5, in transition metals' compounds, were typically 16% too high (12 crystals), and static ones under 20 in those compounds were 13% off (10, mostly measured at room temperature)."}, "notes": ["The indices and the reflectance, at normal incidence, hold well below the gap and above the vibrations, and the polarisability is by Clausius and Mossotti's relation. A single permittivity is a mean over directions, and the single index and the reflectance follow from the mean electronic permittivity. The principal indices are listed lowest first, and the birefringence is their spread.", "Tensors have x along a and y in the plane of a and b, and a Born tensor is that of the atom at its site's listed position, with a row for each direction of the field.", "The listed frequencies are harmonic, at Γ and transverse, with each degenerate set given once. Stability away from Γ wasn't calculated.", "The remaining notes are on the crystal's structure and ground state.", "In a wide-gap oxide of Ti, V, Nb, Ta, Mo or W, the gap in r²SCAN is typically 0 to 15% below the measured edge of absorption, by our tests."], "structure": {"origin_choice": 2, "cell": {"a": 6.238, "c": 5.474}, "sites": [["Nb", "4a", 0, 0.75, 0.125], ["B", "4b", 0, 0.25, 0.375], ["O", "16h", 0, 0.0719, 0.2]], "relaxed_in": "r²SCAN", "starting_structure": "a measured one from the Crystallography Open Database"}, "values": {"static_permittivity": 16.8, "electronic_permittivity": 5.47, "ionic_permittivity": 11.3, "refractive_index": 2.34, "principal_refractive_indices": [2.329, 2.342, 2.342], "birefringence": 0.013, "reflectance_below_the_gap": 0.161, "electronic_polarisability_Å3_per_formula_unit": 7.61, "static_permittivity_tensor": [[18.7, 0, 0], [0, 18.7, 0], [0, 0, 12.9]], "electronic_permittivity_tensor": [[5.49, 0, 0], [0, 5.49, 0], [0, 0, 5.42]], "born_charges_e": [{"site": "Nb", "mean": 6.28, "tensor": [[6.87, 0, 0], [0, 6.87, 0], [0, 0, 5.09]]}, {"site": "B", "mean": 3.23, "tensor": [[2.73, 0, 0], [0, 2.73, 0], [0, 0, 4.22]]}, {"site": "O", "mean": -2.38, "tensor": [[-1.09, 0, 0], [0, -3.71, -0.3], [0, 0.02, -2.33]]}], "infrared_active_frequencies_cm-1": [311, 466, 486, 574, 741, 819, 938], "permittivity_that_each_adds": [6.38, 1.77, 0.64, 0.24, 0.02, 1.56, 0.7], "other_optical_frequencies_cm-1": [150, 239, 253, 312, 315, 336, 427, 476, 532, 550, 690, 701, 812, 891, 958, 969, 986], "highest_polar_longitudinal_frequency_cm-1": 1143}, "ground_state": {"method": "r²SCAN", "program": "dft", "energy_above_hull_meV_per_atom": 0, "magnetic_order": "none"}, "notes_on_the_results": {"notes": ["Of the 11.3 that the ions add to the mean permittivity, 6.38 comes from the vibration at 311 cm⁻¹ (kinetic energy 55% O and 42% Nb), 1.77 from that at 466 cm⁻¹ (60% O and 40% Nb) and 1.56 from that at 819 cm⁻¹ (81% B and 19% O). The polar vibrations' mean frequency, weighted by what each adds and taken over inverse squares, is 374 cm⁻¹.", "The lowest optical vibration's kinetic energy is 100% O, and the highest one's 100% O.", "The structure's symmetry forbids piezoelectricity."]}, "run_times": {"this_property": ["r²SCAN DFPT Γ-point phonons, permittivity and Born charges with their ground state (12 atoms, 5×5×5 k-mesh, 6×6×6 k-mesh for the field's response in a reduced basis): 2.6 min on 16 vCPUs (AMD EPYC)."]}}